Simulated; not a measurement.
{"formula": "Sc2SnTe4", "space_group": "C2/m", "property": "Seebeck coefficient against doping and temperature", "of": {"carriers": "electrons"}, "method": {"name": "Boltzmann equation at a constant relaxation time, on HSE06's bands with spin–orbit coupling, as our own script fitted them to its levels and r²SCAN's", "program": "The DFT code and BoltzTraP2 26.3.1", "known_error": "In our tests on five undoped semimetals at 300 K, it had the wrong sign in two, and missed the measured coefficients by 8 to 79 μV/K, while it gave another, Fe₂VAl, a false gap of about 1 eV. In later tests with the DFT code on ScAs and WSi₂, whose bands overlap by over 1 eV, it had the right signs, and missed their small coefficients by up to 7 μV/K. In our tests on 16 doped crystals with gaps under 1 eV in r²SCAN, it missed 66 measured coefficients by 20 μV/K in the median, and nine in ten by under 70."}, "notes": ["BoltzTraP2 interpolated the bands from 471 k-points that symmetry leaves distinct, and misses further points near the edges by about 1 meV.", "Each mass is that of one parabolic band with as many electrons and the same conductivity or Seebeck coefficient. Those are of the electrons alone, and count the undoped crystal's own among them.", "The values without an axis are for grains of all orientations side by side. In so low a symmetry the axes are the conductivity's principal ones, which are found anew at each doping and temperature.", "While one sign of carrier conducts, the coefficient depends on how the relaxation time changes with energy, and not on its length. The second set of values has scattering in proportion to the density of states, which in doped crystals missed measurements by more, nearly always falling short, and sometimes had the wrong sign.", "Doping only moves the Fermi level in the static crystal's bands, which is crude at 10²¹ per cm³. Phonon drag and polarons are left out, and whether the crystal can be so doped or so heated isn't calculated."], "caution": "Some of these results are doubtful; see the notes after them.", "structure": {"cell": {"a": 16.125, "b": 4.199, "c": 7.226, "beta": 114.55}, "sites": [["Sc", "4i", 0.259, 0, 0.278], ["Sn", "2a", 0, 0, 0], ["Te", "4i", 0.129, 0, 0.4681], ["Te", "4i", 0.3565, 0, 0.0145]], "relaxed_in": "r²SCAN+rVV10", "starting_structure": "a calculated one from the Alexandria database"}, "values": {"net_doping_per_cm3": [1e+18, 1e+19, 1e+20, 1e+21], "seebeck_coefficient_microvolt_per_K": {"300 K": [-450, -261, -119, -32], "600 K": [-156, -339, -203, -66], "900 K": [-72, -171, -246, -96]}, "seebeck_coefficient_with_scattering_by_density_of_states_microvolt_per_K": {"300 K": [-377, -192, -38, -15], "600 K": [67, -199, -114, -34], "900 K": [104, 39, -143, -50]}, "seebeck_coefficient_by_axis_microvolt_per_K": {"best conducting": {"300 K": [-444, -255, -107, -27], "600 K": [-204, -334, -189, -61], "900 K": [-115, -201, -235, -89]}, "second": {"300 K": [-456, -268, -129, -37], "600 K": [-108, -341, -215, -71], "900 K": [-21, -132, -254, -99]}, "third": {"300 K": [-457, -271, -134, -32], "600 K": [-124, -348, -218, -68], "900 K": [-68, -170, -257, -101]}}, "conductivity_over_relaxation_time_1e18_per_ohm_m_s": {"300 K": [0.091, 0.89, 7.8, 53], "600 K": [0.34, 0.82, 6.9, 51], "900 K": [1.5, 1.6, 6.3, 48]}, "conductivity_over_relaxation_time_by_axis_1e18_per_ohm_m_s": {"best conducting": {"300 K": [0.15, 1.5, 12, 69], "600 K": [0.47, 1.2, 10, 65], "900 K": [1.9, 2.1, 8.7, 61]}, "second": {"300 K": [0.071, 0.7, 6.5, 53], "600 K": [0.32, 0.71, 6.1, 51], "900 K": [1.5, 1.6, 5.8, 48]}, "third": {"300 K": [0.051, 0.5, 4.8, 38], "600 K": [0.24, 0.53, 4.6, 37], "900 K": [1.1, 1.1, 4.4, 35]}}, "undoped_seebeck_coefficient_microvolt_per_K": {"300 K": -126, "600 K": -82, "900 K": -59}, "undoped_seebeck_coefficient_with_scattering_by_density_of_states_microvolt_per_K": {"300 K": 123, "600 K": 119, "900 K": 110}, "undoped_seebeck_coefficient_by_axis_microvolt_per_K": {"best conducting": {"300 K": -222, "600 K": -139, "900 K": -104}, "second": {"300 K": -62, "600 K": -28, "900 K": -8}, "third": {"300 K": 2, "600 K": -47, "900 K": -55}}, "undoped_conductivity_over_relaxation_time_1e18_per_ohm_m_s": {"300 K": 0.0085, "600 K": 0.33, "900 K": 1.5}, "undoped_conductivity_over_relaxation_time_by_axis_1e18_per_ohm_m_s": {"best conducting": {"300 K": 0.012, "600 K": 0.44, "900 K": 1.8}, "second": {"300 K": 0.0072, "600 K": 0.32, "900 K": 1.5}, "third": {"300 K": 0.0058, "600 K": 0.23, "900 K": 1.1}}, "undoped_carriers_of_each_sign_per_cm3": {"300 K": 5.2e+16, "600 K": 2.4e+18, "900 K": 1.2e+19}, "fermi_level_above_the_conduction_band_bottom_eV": {"300 K": [-0.07, 0.0, 0.09, 0.3], "600 K": [-0.15, -0.08, 0.05, 0.29], "900 K": [-0.18, -0.15, 0.0, 0.27]}, "conductivity_mass_in_electron_masses": {"300 K": [0.31, 0.32, 0.36, 0.53], "600 K": [0.38, 0.38, 0.41, 0.55], "900 K": [0.44, 0.44, 0.46, 0.59]}, "seebeck_mass_in_electron_masses": {"300 K": [0.73, 0.75, 0.96, 1.1], "600 K": [0.96, 0.97, 1.1, 1.1], "900 K": [1.1, 1.1, 1.1, 1.1]}, "highest_power_factor_over_relaxation_time_1e10_W_per_m_K2_s": {"300 K": 13, "600 K": 33, "900 K": 53}, "doping_at_that_power_factor_per_cm3": {"300 K": 3e+20, "600 K": 3e+20, "900 K": 4e+20}, "seebeck_coefficient_at_that_power_factor_microvolt_per_K": {"300 K": -85, "600 K": -137, "900 K": -154}, "with_a_coefficient_of_at_least_100_microvolt_per_K": {"highest_power_factor_over_relaxation_time_1e10_W_per_m_K2_s": {"300 K": 12}, "doping_at_that_power_factor_per_cm3": {"300 K": 2e+20}, "seebeck_coefficient_at_that_power_factor_microvolt_per_K": {"300 K": -100}}, "gap_of_these_bands_eV": 0.27}, "ground_state": {"method": "r²SCAN+rVV10", "program": "dft", "energy_above_hull_meV_per_atom": 44, "magnetic_order": "none"}, "notes_on_the_results": {"notes": ["The bands are r²SCAN's, corrected by a fit to HSE06's own levels at 48 k-points. Near the edges the fit misses a point that is left out of it by about 2 meV, on average.", "The bands have a gap of 0.27 eV, against a gap of 0.03 eV in r²SCAN with spin–orbit coupling. HSE06 was made self-consistent on a thin k-mesh, which can widen a narrow gap by about 0.05 eV.", "Within 0.3 eV of their bottom, the conduction bands have minima at the zone-boundary point k = (0.5, 0.5, −0.5) (2 valleys) and at Γ (one valley, 0.10 eV higher). Here k is in the reciprocal axes of the conventional cell. Valleys with a barrier of under 15 meV between them count as one.", "The undoped crystal's own electrons and holes change the coefficient by 10 μV/K or more up to 10¹⁹ per cm³ at 600 K and up to 10²⁰ at 900 K, and the second set's often at heavier doping and lower temperature too. Those values hang on the gap, and on giving electrons and holes the same relaxation time.", "The undoped values hang on the gap, and the coefficient above all on the assumption that electrons and holes have the same relaxation time. At 300, 600 and 900 K the two sets disagree even in its sign, so the bands alone don't settle it. At 300 K they hold only for a perfect crystal, since a real one's defects can outnumber so few carriers.", "The highest power factor is sought among the dopings of 10¹⁷ to 10²¹ per cm³ that give the coefficient the carriers' own sign, and leave the Fermi level within 0.5 eV of the gap. At 300 K its coefficient is under 100 μV/K in size, so the carriers' own conduction of heat would leave a poor thermoelectric.", "The remaining notes are on the crystal's structure and ground state.", "In r²SCAN+rVV10, a gap as narrow as this crystal's is often half the real one, or less."]}, "run_times": {"this_property": ["r²SCAN single point, 2 runs (7 atoms): 7 s (48 k-points) and 17 s (200 k-points) on 4 vCPUs (AMD EPYC).", "r²SCAN single point with band energies (7 atoms, 120 k-points, bands at 146 k-points): 7 s on 16 vCPUs (AMD EPYC).", "r²SCAN single point with band energies, 3 runs (7 atoms, 120 k-points): from 10 s (bands at 28 k-points) to 14 s (bands at 10 k-points) on 4 vCPUs, summing to 34 s.", "r²SCAN+SOC single point with band energies, 7 runs (7 atoms, 80 k-points): from 12 s (bands at 11 k-points) to 34 s (bands at 116 k-points) on 16 vCPUs, summing to 2.4 min.", "Gaussian-process model of a hybrid's correction to the bands, 3 runs: 1 to 2 s each on 4 vCPUs (AMD EPYC), summing to 4 s.", "HSE06+SOC single point with band energies, 2 runs (7 atoms, 16 k-points, light settings): 83 s (bands at 18 k-points) and 87 s (bands at 23 k-points) on 16 vCPUs (AMD EPYC).", "BoltzTraP2, band interpolation and Boltzmann transport (7 atoms, 5 bands, 471 irreducible k-points): 8 s on 4 vCPUs (AMD EPYC).", "BoltzTraP2, band interpolation and search for valleys (7 atoms, 5 bands, 471 irreducible k-points): 6 s on 4 vCPUs (AMD EPYC).", "Together these used 90 vCPU-minutes."]}}